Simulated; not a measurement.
{"formula": "Y3PdAl3Sn2", "space_group": "P-62m", "property": "optical response and colour of a metal", "method": {"name": "r²SCAN", "program": "dft", "known_error": "In our tests on 21 metals, its reflectance near 633 nm missed the measured one by 4 percentage points in the median, but by 19 to 28 in copper, TiN and AuAl₂, and in an earlier test by 38 in VN."}, "notes": ["The spectrum is that of independent particles, without local fields or spin–orbit coupling. The free electrons' damping isn't calculated, but taken as 0.1 eV. The transitions between bands are smeared by 0.1 eV, and their lifetimes, which would smooth peaks and dips, are left out.", "A reflectance is a flat surface's at normal incidence, and the colour is that of its mirror reflection in daylight. They and ε are means over polarisations. The film is free-standing and has that mean ε, and the sunlight is AM1.5G. The sphere is far smaller than the wavelength, and a value for a range is a mean over photon energy. The dip is the lowest clear local minimum from 390 to 750 nm, and its place is only rough.", "The lowest plasmon is taken as the first energy at which ε₁ rises through zero with an ε₂ under 2, or under 5 if that zero is sharp. The strongest peak of energy loss can lie far higher. Over 8 eV ε₁ often grazes zero, so the plasmon can be many eV wide, and another zero could have counted. Its energy hasn't been tested against measurement."], "structure": {"cell": {"a": 7.23, "c": 4.371}, "sites": [["Y", "3f", 0.4001, 0, 0], ["Pd", "1a", 0, 0, 0], ["Al", "3g", 0.7782, 0, 0.5], ["Sn", "2d", "1/3", "2/3", 0.5]], "relaxed_in": "r²SCAN", "starting_structure": "a calculated one from the Alexandria database"}, "values": {"unscreened_plasma_energy_of_free_electrons_eV": 3.23, "least_unscreened_plasma_energy_over_polarisations_eV": 2.71, "polarisation_of_plasmon_and_onset": "across c", "lowest_plasmon_eV": 14.17, "interband_onset_eV": null, "reflectance_percent": {"450 nm": 52, "550 nm": 48, "633 nm": 50, "650 nm": 51}, "permittivity_at_633_nm": {"ε1": 4.5, "ε2": 19}, "dip_in_reflectance": {"wavelength_nm": 570, "reflectance_percent": 48}, "interband_ε2": {"0.5 eV": 29, "0.75 eV": 14, "1 eV": 19, "1.25 eV": 21, "1.5 eV": 27, "2 eV": 18, "3 eV": 15, "5 eV": 8.0}, "colour_CIELAB": {"L*": 75, "a*": 1, "b*": -3, "C*": 3}, "sunlight_absorbed_by_an_opaque_piece_percent": 48, "daylight_through_a_10_nm_film_percent": 23, "width_of_hyperbolic_range_eV": 0.0, "absorption_of_a_small_sphere_in_water_um2_per_um3": {"400 to 700 nm": 12, "700 to 1350 nm": 4.6}, "mean_interband_ε2_from_800_to_2500_nm": 20}, "ground_state": {"method": "r²SCAN", "program": "dft", "energy_above_hull_meV_per_atom": 31, "magnetic_order": "none"}, "notes_on_the_results": {"notes": ["The free electrons' plasma energy is 3.23 eV (3.5 across c and 2.7 along c). The plasmon is given for light polarised across c, where the crystal conducts best. That polarisation's ε₁ first rises through zero at 0.83 eV, but with an ε₂ of 19 that is too damped to count as a plasmon. The lowest zero that is sharp, or has little loss, is the plasmon at 14.17 eV.", "Up to 8 eV, the mean ε₂ of the transitions between bands has a local peak of 27 at 1.5 eV. For light polarised across c, the ε₂ of the transitions between bands is already over 1 at 0.3 eV, the lowest energy that is looked at, so no onset is given. A clear window, in which it stays under 1 just above the plasmon, is looked for only where the plasmon lies under 5 eV.", "At 633 nm, by axis, ε is 7.3 + 20i across c and −1.1 + 16i along c. Depending on the polarisation, it reflects 49% across c and 52% along c, a contrast of 2 points by the unrounded values.", "The absorption of a small sphere of it in water has no strong, clear peak between 0.5 and 5 eV, but rises to 68 μm² per μm³ by 5 eV. The sphere's plasmon needs ε₁ near −3.5 and a small ε₂.", "From 2.62 eV to 3.63 eV, ε₁ is negative for one polarisation and positive for another, and that is the widest of several such stretches. But to count as hyperbolic it has to be larger in size than ε₂ in both, and no such range is 0.05 eV wide. Within that stretch it comes nearest at 3.06 eV, where ε is −4.2 + 15i across c and 3.6 + 13i along c."]}, "run_times": {"this_property": ["r²SCAN single point with independent-particle optics (9 atoms, 360 k-points, 123 bands, k·p interpolation between the k-points): 84 s on 4 vCPUs (AMD EPYC)."]}}